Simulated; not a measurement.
{"fragment": "CCCHCHCHCC", "formula": "C7H3", "face": "Ru(10-15)", "about": "Part of a network of reactions for the thermal atomic layer deposition of Ru on itself. The slab was cut from the crystal at rev-vdW-DF2's lattice (a = 2.711, c = 4.276 Å), and is 7.2 Å thick, with its lowest 50% of atoms held. It has narrow (0001) terraces, between steps of both close-packed sorts. In rev-vdW-DF2's tests of this slab with Cl, CO and an adatom, a finer k-mesh than the energies' moved an energy of adsorption by up to 0.01 eV (0.6%), a wider cell (where the site was the same) by 0.01 eV (0.6%), and more held layers by 0.13 eV (7.0%), where the percentages are of those energies' mean size.", "method": "Plane-wave PAW DFT. rev-vdW-DF2 made the structures and vibrations, from starts that learned potentials proposed, and r²SCAN+rVV10, optB88-vdW and RPBE are single points on those structures. optB88-vdW is close kin to rev-vdW-DF2, so their agreement shows little, and RPBE has no dispersion, so it binds large fragments too weakly. A star marks what is adsorbed. Each fragment is alone in its cell on a clean face, where a film that grows is crowded and rough. Energies are electronic, with no zero-point energy unless they say so. The slab is Ru80, with its lowest 40 atoms held, in a cell of 1.35 nm² by 25 Å, with a dipole correction. Its k-mesh is 2×2 shifted for structures and 3×3 for energies, which are extrapolated from a Gaussian smearing of 0.2 eV. Each energy had a search for lower electronic states. rev-vdW-DF2's also tested for a magnet, and the other methods have spin only where it found one. Free molecules and solids were relaxed in rev-vdW-DF2 too, in cells and meshes of their own, and each method has one cutoff for them and the slab. Atoms count as bonded within 1.22 times the sum of their covalent radii plus 0.1 Å, and hollows of different stacking aren't told apart. Wavenumbers are with the slab held still, so by the reduced mass the stretch of a bond to one of its atoms is too low, by up to about half where that atom is much the lighter.", "search": "The learned potential PET-MAD relaxed 112 starts, which were made by docking it at random sites. It then tried 96 changes to the lowest. Another learned potential relaxed 144 more starts. DFT relaxed 4 of the proposed structures.", "known_errors": ["Against 9 binding energies of H, O and small molecules on Ru, Rh and Ir, derived from measurements, the mean absolute error was 0.33 eV (29% of the mean size) in rev-vdW-DF2, 0.49 (43%) in r²SCAN+rVV10, 0.33 (29%) in optB88-vdW and 0.29 (25%) in RPBE. In rev-vdW-DF2, all of them were too strong. RPBE's error is mostly that of NH₃ and two alkanes, which it binds too weakly or not at all. In rev-vdW-DF2, 7 differences between them of over 0.2 eV (0.61 on average) were 25% off, and 100% had the right sign. So rev-vdW-DF2 missed our pass mark (0.2 eV and 25%, with differences under 50% off and 85% right in sign). Trends between faces are barely tested. No measured case had a halogen, a precursor or a large ligand, or was on Mo or a compound.", "A random 75 early fragments were searched again, about three times as hard and from another seed. In rev-vdW-DF2 that found a state over 0.1 eV lower (3% of a mean formation energy) in 6 of them, by at most 0.8 eV. The larger ones among them had had about 50 to 65 starts on PET-MAD, where later ones have 112."], "first_starts_that_became_something_else_on_PET-MAD": {"CCCHCHCCC* + H*": 2, "cyclo[C(C)CCCHCHCH]*": 2, "cyclo[CCCH(CC)CHCH]*": 1}, "formation_energy_eV": {"reaction": "7 CH4(g) → CCCHCHCHCC* + 12.5 H2(g)", "rev-vdW-DF2": 6.7, "r²SCAN+rVV10": 7.56, "optB88-vdW": 6.83, "RPBE": 8.84, "range": "2.14 eV, 29% of their mean size (0.86 eV without RPBE)", "signs": "agree"}, "in_rev-vdW-DF2": {"bonded": "C to 3 Ru (×2); C to 2 Ru; C to 1 Ru (×2)", "bonds_to_the_slab_Å": {"C1–Ru(s)": [2.03, 2.06, 2.07], "C2–Ru(s)": [2.07, 2.17], "C3–Ru(s)": [2.39], "C9–Ru(s)": [2.03], "C10–Ru(s)": [2.04, 2.06, 2.11]}, "own_bonds_Å": {"C1–C2": 1.42, "C2–C3": 1.43, "C3–C5": 1.42, "C5–C7": 1.41, "C7–C9": 1.38, "C9–C10": 1.36}, "bader_charge_e": -1.34, "bader_charges_e": {"C1": -0.48, "C2": -0.25, "C3": -0.08, "C5": -0.01, "C7": 0.05, "C9": -0.27, "C10": -0.43}, "work_function_eV": {"clean": 4.87, "with_it": 4.58}, "d_band_centre_of_the_bonded_atoms_when_clean_eV": -1.44, "largest_move_of_a_slab_atom_Å": 0.14, "wavenumbers_cm-1": "70 168 198 270 320 356 386 402 429 436 463 498 563 607 733 776 823 904 931 956 1075 1176 1261 1342 1385 1438 1579 3028 3044 3078", "poses_and_their_eV_above_it_on_the_structures_mesh": [["C to 3 Ru (×2); C to 2 Ru; C to 1 Ru (×2)", 0.0], ["C to 4 Ru (×2); C to 2 Ru (×2); C to 1 Ru", 0.04], ["C to 3 Ru (×2); C to 2 Ru; C to 1 Ru", 0.5]], "structure_Å": "C1 0.00 0.00 -0.04; C2 1.14 0.12 0.81; C3 1.57 -0.56 1.98; H4 0.99 -1.43 2.32; C5 2.56 -0.06 2.87; H6 2.77 -0.69 3.74; C7 3.22 1.18 2.81; H8 3.83 1.48 3.66; C9 3.12 2.00 1.70; C10 3.38 3.08 0.91; Ru(s) 0.13 1.44 -1.52; Ru(s) 0.47 -1.37 -1.51; Ru(s) -1.93 -0.20 -0.62; Ru(s) 2.30 1.58 -0.10; Ru(s) 2.73 -1.08 -0.05; Ru(s) 4.45 3.23 -0.82; Ru(s) 2.11 4.38 -0.06"}, "run_times": ["a search for a fragment's poses with the learned potential PET-MAD (90 atoms): 705 s on 16 vCPUs (Intel Xeon).", "relaxations with a learned potential, and not DFT (90 atoms): 42 s on one shared H100.", "rev-vdW-DF2 relaxation of a slab, 5 runs (80 to 90 atoms): 45 to 612 s each on 16 vCPUs (AMD EPYC, Intel Xeon).", "rev-vdW-DF2 single point on a slab, with a search for lower electronic states, 4 runs (80 to 90 atoms): 31 to 1,200 s each on 16 vCPUs (AMD EPYC, Intel Xeon).", "r²SCAN+rVV10 single point on a slab, with a search for lower electronic states, 2 runs (80 to 90 atoms): 170 to 211 s each on 16 vCPUs (AMD EPYC).", "optB88-vdW single point on a slab, with a search for lower electronic states, 2 runs (80 to 90 atoms): 45 to 117 s each on 16 vCPUs (AMD EPYC, Intel Xeon).", "RPBE single point on a slab, with a search for lower electronic states, 2 runs (80 to 90 atoms): 39 to 93 s each on 16 vCPUs (AMD EPYC, Intel Xeon).", "rev-vdW-DF2 force constants of an adsorbate by finite differences in the DFT code, 2 runs (90 atoms): 811 to 1,065 s each on 16 vCPUs (AMD EPYC)."]}